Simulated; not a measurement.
{"formula": "Y4Ni3Cu", "space_group": "Pmm2", "property": "optical response and colour of a metal", "method": {"name": "r²SCAN", "program": "dft", "known_error": "In our tests on 21 metals, its reflectance near 633 nm missed the measured one by 4 percentage points in the median, but by 19 to 28 in copper, TiN and AuAl₂, and in an earlier test by 38 in VN."}, "notes": ["The spectrum is that of independent particles, without local fields or spin–orbit coupling. The free electrons' damping isn't calculated, but taken as 0.1 eV. The transitions between bands are smeared by 0.1 eV, and their lifetimes, which would smooth peaks and dips, are left out.", "A reflectance is a flat surface's at normal incidence, and the colour is that of its mirror reflection in daylight. They and ε are means over polarisations. The film is free-standing and has that mean ε, and the sunlight is AM1.5G. The sphere is far smaller than the wavelength, and a value for a range is a mean over photon energy.", "The lowest plasmon is taken as the first energy at which ε₁ rises through zero with an ε₂ under 2, or under 5 if that zero is sharp. The strongest peak of energy loss can lie far higher. Over 8 eV ε₁ often grazes zero, so the plasmon can be many eV wide, and another zero could have counted. Its energy hasn't been tested against measurement."], "structure": {"cell": {"a": 3.754, "b": 4.263, "c": 10.187}, "sites": [["Y", "1a", 0, 0, 0], ["Y", "1b", 0, 0.5, 0.2851], ["Y", "1c", 0.5, 0, 0.5023], ["Y", "1d", 0.5, 0.5, 0.774], ["Ni", "1a", 0, 0, 0.7106], ["Ni", "1b", 0, 0.5, 0.5696], ["Ni", "1c", 0.5, 0, 0.2096], ["Cu", "1d", 0.5, 0.5, 0.0723]], "relaxed_in": "r²SCAN", "starting_structure": "a calculated one from the Alexandria database"}, "values": {"unscreened_plasma_energy_of_free_electrons_eV": 3.95, "least_unscreened_plasma_energy_over_polarisations_eV": 2.54, "polarisation_of_plasmon_and_onset": "along b", "lowest_plasmon_eV": 12.53, "interband_onset_eV": null, "reflectance_percent": {"450 nm": 53, "550 nm": 57, "633 nm": 57, "650 nm": 57}, "permittivity_at_633_nm": {"ε1": -4.0, "ε2": 18}, "interband_ε2": {"0.5 eV": 48, "0.75 eV": 44, "1 eV": 34, "1.25 eV": 32, "1.5 eV": 24, "2 eV": 17, "3 eV": 11, "5 eV": 5.0}, "plasmonic_quality_−ε1/ε2_at_633_nm": 0.23, "colour_CIELAB": {"L*": 80, "a*": -1, "b*": 3, "C*": 3}, "sunlight_absorbed_by_an_opaque_piece_percent": 39, "daylight_through_a_10_nm_film_percent": 27, "width_of_hyperbolic_range_eV": 0.0, "absorption_of_a_small_sphere_in_water_um2_per_um3": {"400 to 700 nm": 20, "700 to 1350 nm": 5.4}, "mean_interband_ε2_from_800_to_2500_nm": 36}, "ground_state": {"method": "r²SCAN", "program": "dft", "energy_above_hull_meV_per_atom": 3, "magnetic_order": "none"}, "notes_on_the_results": {"notes": ["The free electrons' plasma energy is 3.95 eV (4.2 along a, 4.8 along b and 2.5 along c). The plasmon is given for light polarised along b, where the crystal conducts best. That polarisation's ε₁ first rises through zero at 5.62 eV, but with an ε₂ of 4.0 that is too damped to count as a plasmon. With such a loss a zero counts only if its width is under a fifth of its energy, and this one's width is more than that energy. The lowest zero that is sharp, or has little loss, is the plasmon at 12.53 eV.", "For light polarised along b, the ε₂ of the transitions between bands is already over 1 at 0.3 eV, the lowest energy that is looked at, so no onset is given. A clear window, in which it stays under 1 just above the plasmon, is looked for only where the plasmon lies under 5 eV.", "At 633 nm, depending on the polarisation, it reflects 56% along a, 59% along b and 56% along c, a contrast of 3 points.", "The absorption of a small sphere of it in water has no strong, clear peak between 0.5 and 5 eV, but rises to 94 μm² per μm³ by 5 eV. The sphere's plasmon needs ε₁ near −3.5 and a small ε₂.", "From 0.46 eV to 1.17 eV, ε₁ is negative for one polarisation and positive for another, and that is the widest of several such stretches. But to count as hyperbolic it has to be larger in size than ε₂ in both, and no such range is 0.05 eV wide. Within that stretch it comes nearest at 0.60 eV, where ε is −18 + 62i along a, −53 + 50i along b and 16 + 53i along c."]}, "run_times": {"this_property": ["r²SCAN single point with independent-particle optics (8 atoms, 336 k-points, 168-point k-mesh for the optics, 145 bands, k·p interpolation between the k-points): 1.8 min on 4 vCPUs (AMD EPYC)."]}}